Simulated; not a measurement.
{"defect": "interstitial H", "place": "2.7 Å inside the electrode from interface 1", "stack": "amorphous Al₂O₃ between Mo(110) electrodes", "series": ["Interstitial H, in a stack of amorphous Al₂O₃ between Mo(110) electrodes, by its depth", "Interstitial H inside the electrode, for amorphous Al₂O₃ between electrodes, by the electrode"], "model": "The clean cell has 245 atoms and an area of 112 Å², with sides of 10.3 and 10.9 Å. It repeats the electrode and the oxide with no vacuum, so it's a shorted capacitor with two interfaces, whose outer planes of metal are 18.4 Å apart. The electrode is 5 atomic planes of bcc Mo(110). It has r²SCAN's lattice. The oxide has its exact formula, with no further oxygen for the electrode. So thin a glass lies partly in layers along the electrodes. The learned potential PET-MAD melted the oxide and cooled it over 19 ps to its bulk's density, with springs that kept the electrode whole and the layers from mixing. r²SCAN took the lowest of 3 such stacks, moved oxygen between its faces and its middle to let out a frozen charge, tried 56 local disturbances on it (none of the last round lowered it by over 0.06 eV), and relaxed its atoms and period. It is one model, and a real interface has many structures. A barrier comes from a straight line through the oxide's inner potentials, extended towards the metal, though in a glass they can bend. ", "method": "Plane-wave PAW DFT in our DFT code, with waves that fade out about a cutoff of 510 eV and end at 561, a shifted 2×2×1 k-mesh and 0.2 eV of Gaussian smearing, extrapolated to none. The meta-GGA r²SCAN relaxed all the atoms. The screened hybrid HSE06, the meta-GGA LAK and the GGA PBEsol are single points on its structures. Each functional's last run had a search for lower electronic states, and a free spin unless a note says otherwise. A hybrid gives the oxide the widest gap of these, and is the least suited to the metal. The learned potential PET-MAD tried it in 14 voids of this region, and relaxed 21 more starts around the best. r²SCAN relaxed 4 of the resulting forms. Before r²SCAN's lowest form was chosen, another learned potential relaxed 64 distortions of the best so far, and r²SCAN relaxed 3 of the new forms that it gave. The lattice is the clean stack's. Every formation energy includes r²SCAN's step to a 4×4×1 mesh, which is +0.01 eV. The oxide's band edges are its bulk's in the same functional, lined up by the potential at its inner atoms. A glass's lie in the tails of its bands. The cell is neutral, so any charge on the defect comes from the electrodes, whose Fermi level sets it. Every value is for this cell's 8.9 × 10¹³ defects per cm², with no correction to a lone defect. Inside the oxide that density favours smaller charges, lowers a positive defect's levels and raises a negative one's. No value has vibrations or temperature.", "known_errors": "Against 10 measured barriers for electrons, in stacks with stoichiometric interfaces, HSE06 was 1.34 eV off on average (42% of their size), mostly too low. That failed our check, as it did no better between like cases than predicting no change. Against 8 measured barriers for electrons, in stacks with oxidised interfaces, HSE06 was 0.80 eV off on average (25% of their size), mostly too low. That failed our check, as it did no better between like cases than predicting no change. A defect's shift of the barrier had the measured sign in 9 of 9 cases in HSE06, as a median over sites, though 7 of those medians were under 0.1 eV. No formation energy or size of a shift was checked. Where this model's barriers differ from a real gate's, a defect inside the oxide can take another charge there, and its energy differs by about its charge times that. In r²SCAN, doubling the cell's area (at one k-point) lowered the formation energies of charged defects inside the oxide by 0.07 to 0.21 eV in HfO₂ (four cases, averaging 3.5% of their mean size) and by 0.4 to 0.5 eV in SiO₂ (three, 23%). It moved two in amorphous Al₂O₃ by −0.1 and +0.7 eV, the second of which had rebuilt the small cell's glass, and two at an interface by up to 0.06 eV. A harder search, from other random starts, agreed within 0.02 eV in 22 of 23 sampled cases, and lowered one O vacancy in a glass by 1.4 eV (23%). Both used only PET-MAD. Further starts from another learned potential lowered 5 of 50 cases by over 0.1 eV, by a median of 0.4 eV (19%) and up to 4.8, and the method says whether this case had those. No search annealed, so a lower form can still be missed, above all in a glass.", "notes": ["In LAK the program warned that some Bader basins are unstable, as they can be in a metal, so those atoms' charges are less sure."], "conventions": "A formation energy exchanges atoms with H₂ molecules. Edges and peaks count from the Fermi level, and the near atoms' places from the defect, with z rising through the oxide from interface 1 to 2. The barrier runs from the Fermi level to the oxide's conduction edge. The bands' shift fades towards a far electrode because the two are shorted. The barrier's shift follows that of the bands back to the nearer interface, and a positive one raises the electrode's effective work function.", "formation_energy_eV": {"HSE06": 0.35, "LAK": 0.48, "r²SCAN": 0.43, "PBEsol": 0.26}, "electron_barrier_of_the_clean_interface_eV": {"HSE06": 1.88, "LAK": 1.63, "r²SCAN": 1.53, "PBEsol": 1.1}, "shift_of_that_barrier_eV": {"HSE06": 0.02, "LAK": 0.03, "r²SCAN": 0.03, "PBEsol": 0.02}, "agreement_of_the_functionals": {"formation_energy": "the same sign in all, with a spread of 0.22 eV, or 58% of its mean size", "shift_of_the_barrier": "within 0.02 eV of zero in some, with a spread of 0.01 eV"}, "relaxed_structure": {"r²SCAN": {"bonds_angstrom": {"H246": {"Mo55": 1.84, "Mo56": 1.84, "Mo60": 1.85, "Mo40": 1.85}}, "largest_move_of_a_host_atom_angstrom": {"within 5 Å": 0.08, "beyond": 0.04}, "near_atoms_angstrom": {"H246": [0.0, 0.0, 0.0], "Mo55": [1.63, 0.64, 0.58], "Mo56": [-1.13, 1.32, 0.61], "Mo60": [-0.89, -1.52, 0.56], "Mo40": [0.33, -0.43, -1.77], "Mo59": [1.79, -2.12, 0.56], "Mo36": [0.08, 2.31, -1.7], "Mo72": [0.26, -0.49, 2.84], "Mo41": [-2.34, 0.25, -1.7], "Mo73": [-2.28, 0.19, 2.71], "Mo51": [1.27, 3.3, 0.5], "Mo47": [2.97, -1.11, -1.68], "Mo43": [2.74, 1.61, -1.7], "Mo44": [0.56, -3.14, -1.71], "Mo61": [-3.51, -0.75, 0.57], "Mo68": [-0.02, 2.36, 2.78], "Mo45": [-2.09, -2.46, -1.72]}}}, "other_minima_without_the_electronic_search": {"r²SCAN": [{"eV_higher": 0.05, "bonded_to": "four Mo"}, {"eV_higher": 0.09, "bonded_to": "four Mo"}, {"eV_higher": 0.12, "bonded_to": "four Mo"}]}, "electrons": {"HSE06": {"oxide_edges_nearest_the_defect_in_the_clean_stack_eV": {"valence": -3.56, "conduction": 1.88}, "bader_charges": {"H246": -0.55, "Mo55": 0.09, "Mo56": 0.18, "Mo60": 0.1, "Mo40": 0.08}, "their_changes_from_the_clean_stack": {"Mo55": 0.08, "Mo56": 0.1, "Mo60": 0.08, "Mo40": 0.07}, "spin_on_the_near_atoms_muB": 0.0, "shift_of_the_oxide's_bands_eV_by_distance_from_that_interface": {"4 Å": 0.01, "7 Å": 0.02, "9 Å": 0.02, "12 Å": 0.01, "15 Å": 0.0}}, "LAK": {"oxide_edges_nearest_the_defect_in_the_clean_stack_eV": {"valence": -2.86, "conduction": 1.63}, "bader_charges": {"H246": -0.63, "Mo55": 0.1, "Mo56": 0.21, "Mo60": 0.12, "Mo40": 0.09}, "their_changes_from_the_clean_stack": {"Mo55": 0.09, "Mo56": 0.11, "Mo60": 0.1, "Mo40": 0.08}, "spin_on_the_near_atoms_muB": 0.0, "shift_of_the_oxide's_bands_eV_by_distance_from_that_interface": {"4 Å": 0.01, "7 Å": 0.02, "9 Å": 0.02, "12 Å": 0.01, "15 Å": 0.01}}, "r²SCAN": {"oxide_edges_nearest_the_defect_in_the_clean_stack_eV": {"valence": -2.84, "conduction": 1.53}, "bader_charges": {"H246": -0.56, "Mo55": 0.1, "Mo56": 0.18, "Mo60": 0.11, "Mo40": 0.09}, "their_changes_from_the_clean_stack": {"Mo55": 0.09, "Mo56": 0.11, "Mo60": 0.09, "Mo40": 0.08}, "spin_on_the_near_atoms_muB": 0.0, "shift_of_the_oxide's_bands_eV_by_distance_from_that_interface": {"4 Å": 0.01, "7 Å": 0.02, "9 Å": 0.02, "12 Å": 0.01, "15 Å": 0.01}}, "PBEsol": {"oxide_edges_nearest_the_defect_in_the_clean_stack_eV": {"valence": -2.52, "conduction": 1.1}, "bader_charges": {"H246": -0.49, "Mo55": 0.09, "Mo56": 0.16, "Mo60": 0.1, "Mo40": 0.08}, "their_changes_from_the_clean_stack": {"Mo55": 0.09, "Mo56": 0.1, "Mo60": 0.09, "Mo40": 0.08}, "spin_on_the_near_atoms_muB": 0.0, "shift_of_the_oxide's_bands_eV_by_distance_from_that_interface": {"4 Å": 0.01, "7 Å": 0.02, "9 Å": 0.02, "12 Å": 0.01, "15 Å": 0.01}}}, "in_a_second_code": {"about": "r²SCAN single points in VASP at 600 eV, on the same structures and 2×2×1 mesh, with and without spin, and with its own molecules' energies and our DFT code's step to the denser mesh.", "formation_energy_eV": 0.42, "shift_of_the_barrier_eV": 0.02}, "run_times": ["survey of an interstitial's places with the learned potential PET-MAD (246 atoms): 60 s on 16 vCPUs (AMD EPYC).", "search of the defect's forms with the learned potential PET-MAD (246 atoms): 87 s on 16 vCPUs (Intel Xeon).", "relaxation with r²SCAN in our DFT code, 8 runs (245 to 246 atoms): 64 to 369 s each on 16 vCPUs (AMD EPYC, Intel Xeon, Intel Xeon 6975P-C).", "single point with r²SCAN in our DFT code, 4 runs (245 to 246 atoms): 315 to 1,976 s each on 16 vCPUs (AMD EPYC, AMD EPYC 9755, Intel Xeon).", "relaxations with a learned potential, and not DFT (246 atoms): 8 s on one shared H100.", "single point with HSE06 in our DFT code (245 atoms): 140 s on one H200.", "single point with HSE06 in our DFT code (246 atoms): 189 s on one H100.", "single point with LAK in our DFT code, 2 runs (245 to 246 atoms): 856 to 2,787 s each on 16 vCPUs (AMD EPYC, AMD EPYC 9755).", "single point with PBEsol in our DFT code, 2 runs (245 to 246 atoms): 399 to 1,945 s each on 16 vCPUs (AMD EPYC, Intel Xeon)."]}